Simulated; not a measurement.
{"formula": "BaPdSb2", "space_group": "Cmcm", "property": "Seebeck coefficient against doping and temperature", "of": {"carriers": "holes"}, "method": {"name": "Boltzmann equation at a constant relaxation time, on HSE06's bands with spin–orbit coupling, as our own script fitted them to its levels and r²SCAN's", "program": "The DFT code and BoltzTraP2 26.3.1", "known_error": "In our tests on five undoped semimetals at 300 K, it had the wrong sign in two, and missed the measured coefficients by 8 to 79 μV/K, while it gave another, Fe₂VAl, a false gap of about 1 eV. In later tests with the DFT code on ScAs and WSi₂, whose bands overlap by over 1 eV, it had the right signs, and missed their small coefficients by up to 7 μV/K. Our only test on a doped crystal whose bands overlap by over 0.1 eV in r²SCAN was Cu₃SbSe₄, which is really a semiconductor, and there it missed measured coefficients by up to 370 μV/K."}, "notes": ["Each mass is that of one parabolic band with as many holes and the same conductivity or Seebeck coefficient. Those are of the holes alone, and count the undoped crystal's own among them.", "The values without an axis are for grains of all orientations side by side.", "While one sign of carrier conducts, the coefficient depends on how the relaxation time changes with energy, and not on its length. The second set of values has scattering in proportion to the density of states, which in doped crystals missed measurements by more, nearly always falling short, and sometimes had the wrong sign. Among undoped semimetals it had the measured sign in CoSi, NbP, NbAs, TaAs and ScAs, but on r²SCAN's bands not in Fe₂VAl.", "Doping only moves the Fermi level in the static crystal's bands, which is crude at 10²¹ per cm³. Phonon drag and polarons are left out, and whether the crystal can be so doped or so heated isn't calculated."], "caution": "Some of these results are doubtful; see the notes after them.", "values": {"seebeck_coefficient_microvolt_per_K": null}, "structure": {"cell": {"a": 4.911, "b": 18.561, "c": 4.913}, "sites": [["Ba", "4c", 0, 0.1069, 0.25], ["Pd", "4c", 0, 0.3132, 0.25], ["Sb", "4c", 0, 0.4572, 0.25], ["Sb", "4c", 0, 0.7495, 0.25]], "relaxed_in": "r²SCAN+rVV10", "starting_structure": "a calculated one from the Materials Project"}, "ground_state": {"method": "r²SCAN+rVV10", "program": "dft", "energy_above_hull_meV_per_atom": 0, "magnetic_order": "none"}, "notes_on_the_results": {"notes": ["The fit to HSE06's levels misses by more than our check allows. The interpolation misses further points by about 14 meV, which is more than our check allows. So the figures are only a guide, and aren't counted as this crystal's values.", "The bands are r²SCAN's, corrected by a fit to HSE06's own levels at 66 k-points. Near the edges the fit misses a point that is left out of it by about 57 meV, on average.", "The bands have an overlap of 1.30 eV, against an overlap of 1.20 eV in r²SCAN with spin–orbit coupling. A narrow gap or an overlap can change much with the method, and these results with it.", "Within 0.3 eV of their top, the valence bands have maxima at a point near k = (0, 0.48, 0) (2 valleys), at a point near k = (0.13, 0.99, 0) (2 valleys, 0.05 eV lower) and at a point near k = (0, 0, 0.21) (2 valleys, 0.28 eV lower). Here k is in the reciprocal axes of the conventional cell. Valleys with a barrier of under 15 meV between them count as one.", "BoltzTraP2 interpolated the bands from 734 k-points that symmetry leaves distinct, and misses further points in and around the overlap by about 14 meV.", "If the real crystal has a gap, even HSE06 may leave it too narrow or closed, since the structure was relaxed without one, which can move the bonds that set it.", "The undoped crystal's own electrons and holes change the coefficient by 10 μV/K or more up to 10²¹ per cm³ at 300 K, up to 10²¹ at 600 K and up to 10²¹ at 900 K, and the second set's often at heavier doping and lower temperature too. Those values, of which some even have their sign reversed, hang on the overlap, and on giving electrons and holes the same relaxation time.", "The undoped values hang on the overlap, and the coefficient above all on the assumption that electrons and holes have the same relaxation time. At 300 and 600 K the two sets disagree even in its sign, so the bands alone don't settle it.", "The highest power factor is sought among the dopings of 10¹⁷ to 10²¹ per cm³ that give the coefficient the carriers' own sign, and leave the Fermi level within 0.5 eV of the overlap. At 300, 600 and 900 K its coefficient is under 100 μV/K in size, so the carriers' own conduction of heat would leave a poor thermoelectric."]}, "run_times": {"this_property": ["r²SCAN single point, 2 runs (8 atoms): 7 s (48 k-points) and 21 s (400 k-points) on 4 vCPUs (AMD EPYC).", "r²SCAN single point with band energies (8 atoms, 216 k-points, bands at 202 k-points): 12 s on 16 vCPUs (AMD EPYC).", "r²SCAN+SOC single point with band energies, 12 runs (8 atoms, 280 k-points): from 24 s (bands at 31 k-points) to 52 s (bands at 86 k-points) on 16 vCPUs (AMD EPYC), summing to 7.6 min.", "Gaussian-process model of a hybrid's correction to the bands, 5 runs: 1 to 2 s each on 4 vCPUs (Intel Xeon), summing to 6 s.", "HSE06+SOC single point with band energies, 5 runs (8 atoms, 36 k-points, light settings): from 7.8 min to 13 min (both of those: bands at 9 k-points) on 16 vCPUs (AMD EPYC), summing to 53 min.", "BoltzTraP2, band interpolation and Boltzmann transport (8 atoms, 11 bands, 734 irreducible k-points): 17 s on 4 vCPUs (Intel Xeon).", "BoltzTraP2, band interpolation and search for valleys (8 atoms, 11 bands, 734 irreducible k-points): 14 s on 4 vCPUs (Intel Xeon).", "Together these used 16 vCPU-hours."]}}